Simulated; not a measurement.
{"formula": "Gd2Si2O7", "space_group": "P-1", "property": "infrared spectrum", "method": {"name": "r²SCAN, from the harmonic vibrations at Γ and the Born charges, with those charges from Berry phases, and with the electronic permittivity in HSE06", "program": "dft", "known_error": "In our tests of r²SCAN on 200 measured infrared and Raman lines of 41 crystals, half of the frequencies were within 1.6% and nine in ten within 7%, soft ones worst, but no intensity was compared with a measurement; none of those tests was on a magnet."}, "notes": ["In our tests HSE06's electronic permittivity was 5% below the measured one in MnO, and 7 to 25% below PBEsol+U's in four oxides.", "By symmetry, the optical modes are 66Ag, seen in Raman spectra alone; and 63Au, seen in infrared spectra alone.", "Only a few kinds of bond are examined in naming a mode's motion, so it may also stretch others.", "The lines are at their harmonic, transverse frequencies. Stability away from Γ wasn't calculated. Intensities are areas, averaged over directions and for a mole of the formula as it's written. A relative one has the largest as 100, and is null where symmetry forbids the line. Only the main shares of the kinetic energy are given.", "The remaining notes are on the crystal's structure and ground state.", "The gap in r²SCAN is typically 20 to 30% too narrow, by our tests.", "r²SCAN can choose the wrong magnetic order, or give one to a crystal that really has none."], "caution": "Some of these results are doubtful; see the notes after them.", "structure": {"cell": {"a": 6.679, "b": 6.713, "c": 12.137, "alpha": 94.05, "beta": 90.74, "gamma": 91.53}, "sites": [["Gd", "2i", 0.0518, 0.3267, 0.1165], ["Gd", "2i", 0.118, 0.0873, 0.3598], ["Gd", "2i", 0.3317, 0.8254, 0.1068], ["Gd", "2i", 0.3659, 0.2313, 0.6312], ["Si", "2i", 0.1476, 0.6244, 0.3839], ["Si", "2i", 0.1528, 0.151, 0.8834], ["Si", "2i", 0.3754, 0.7308, 0.5955], ["Si", "2i", 0.4883, 0.67, 0.8248], ["O", "2i", 0.0007, 0.6667, 0.0819], ["O", "2i", 0.0025, 0.9904, 0.8149], ["O", "2i", 0.0328, 0.2322, 0.5721], ["O", "2i", 0.0773, 0.419, 0.3164], ["O", "2i", 0.2276, 0.91, 0.6215], ["O", "2i", 0.2329, 0.0869, 0.0016], ["O", "2i", 0.2894, 0.7759, 0.3157], ["O", "2i", 0.2888, 0.5757, 0.493], ["O", "2i", 0.3028, 0.7101, 0.9059], ["O", "2i", 0.3431, 0.2142, 0.8127], ["O", "2i", 0.3588, 0.4867, 0.1277], ["O", "2i", 0.3784, 0.1376, 0.2093], ["O", "2i", 0.3991, 0.5801, 0.6968], ["O", "2i", 0.4168, 0.173, 0.4453]], "relaxed_in": "r²SCAN", "starting_structure": "a measured one from the Crystallography Open Database"}, "values": {"infrared_active_lines": 63, "strongest_line_cm-1": 840, "its_intensity_km_per_mol": 652, "total_intensity_km_per_mol": 8836, "highest_polar_longitudinal_frequency_cm-1": 1080, "lines": [{"frequency_cm-1": 43, "symmetry": "Ag", "relative_intensity": null, "raman_active": true, "kinetic_energy": "Gd 83%"}, {"frequency_cm-1": 50, "symmetry": "Au", "relative_intensity": 2, "raman_active": false, "kinetic_energy": "Gd 76%, O 22%"}, {"frequency_cm-1": 53, "symmetry": "Ag", "relative_intensity": null, "raman_active": true, "kinetic_energy": "Gd 77%, O 20%"}, {"frequency_cm-1": 62, "symmetry": "Au", "relative_intensity": 1, "raman_active": false, "kinetic_energy": "Gd 79%"}, {"frequency_cm-1": 69, "symmetry": "Ag", "relative_intensity": null, "raman_active": true, "kinetic_energy": "Gd 81%"}, {"frequency_cm-1": 74, "symmetry": "Au", "relative_intensity": 7, "raman_active": false, "kinetic_energy": "Gd 79%, O 16%"}, {"frequency_cm-1": 78, "symmetry": "Ag", "relative_intensity": null, "raman_active": true, "kinetic_energy": "Gd 82%"}, {"frequency_cm-1": 86, "symmetry": "Ag", "relative_intensity": null, "raman_active": true, "kinetic_energy": "Gd 80%, O 15%"}, {"frequency_cm-1": 86, "symmetry": "Au", "relative_intensity": 0, "raman_active": false, "kinetic_energy": "Gd 73%, O 20%"}, {"frequency_cm-1": 98, "symmetry": "Ag", "relative_intensity": null, "raman_active": true, "kinetic_energy": "Gd 88%"}, {"frequency_cm-1": 104, "symmetry": "Ag", "relative_intensity": null, "raman_active": true, "kinetic_energy": "Gd 93%"}, {"frequency_cm-1": 105, "symmetry": "Au", "relative_intensity": 8, "raman_active": false, "kinetic_energy": "Gd 76%, O 16%"}, {"frequency_cm-1": 112, "symmetry": "Ag", "relative_intensity": null, "raman_active": true, "kinetic_energy": "Gd 72%, O 22%"}, {"frequency_cm-1": 116, "symmetry": "Au", "relative_intensity": 4, "raman_active": false, "kinetic_energy": "Gd 79%, O 18%"}, {"frequency_cm-1": 116, "symmetry": "Ag", "relative_intensity": null, "raman_active": true, "kinetic_energy": "Gd 57%, O 28%"}, {"frequency_cm-1": 124, "symmetry": "Ag", "relative_intensity": null, "raman_active": true, "kinetic_energy": "Gd 79%"}, {"frequency_cm-1": 127, "symmetry": "Au", "relative_intensity": 19, "raman_active": false, "kinetic_energy": "Gd 50%, O 38%"}, {"frequency_cm-1": 135, "symmetry": "Au", "relative_intensity": 0, "raman_active": false, "kinetic_energy": "Gd 79%"}, {"frequency_cm-1": 138, "symmetry": "Au", "relative_intensity": 6, "raman_active": false, "kinetic_energy": "Gd 68%, O 25%"}, {"frequency_cm-1": 141, "symmetry": "Ag", "relative_intensity": null, "raman_active": true, "kinetic_energy": "Gd 79%"}, {"frequency_cm-1": 147, "symmetry": "Ag", "relative_intensity": null, "raman_active": true, "kinetic_energy": "Gd 70%, O 22%"}, {"frequency_cm-1": 149, "symmetry": "Au", "relative_intensity": 6, "raman_active": false, "kinetic_energy": "Gd 80%, O 17%"}, {"frequency_cm-1": 152, "symmetry": "Ag", "relative_intensity": null, "raman_active": true, "kinetic_energy": "Gd 49%, O 41%"}, {"frequency_cm-1": 172, "symmetry": "Au", "relative_intensity": 5, "raman_active": false, "kinetic_energy": "O 55%, Gd 34%"}, {"frequency_cm-1": 175, "symmetry": "Au", "relative_intensity": 15, "raman_active": false, "kinetic_energy": "O 74%, Gd 17%"}, {"frequency_cm-1": 180, "symmetry": "Ag", "relative_intensity": null, "raman_active": true, "kinetic_energy": "O 78%"}, {"frequency_cm-1": 185, "symmetry": "Ag", "relative_intensity": null, "raman_active": true, "kinetic_energy": "O 64%, Gd 19%, Si 17%"}, {"frequency_cm-1": 186, "symmetry": "Au", "relative_intensity": 19, "raman_active": false, "kinetic_energy": "O 64%, Gd 28%"}, {"frequency_cm-1": 194, "symmetry": "Ag", "relative_intensity": null, "raman_active": true, "kinetic_energy": "O 77%"}, {"frequency_cm-1": 197, "symmetry": "Ag", "relative_intensity": null, "raman_active": true, "kinetic_energy": "O 71%, Si 16%"}, {"frequency_cm-1": 203, "symmetry": "Au", "relative_intensity": 27, "raman_active": false, "kinetic_energy": "O 60%, Gd 22%, Si 18%"}, {"frequency_cm-1": 204, "symmetry": "Ag", "relative_intensity": null, "raman_active": true, "kinetic_energy": "O 68%, Gd 16%, Si 16%"}, {"frequency_cm-1": 207, "symmetry": "Au", "relative_intensity": 2, "raman_active": false, "kinetic_energy": "O 66%, Si 18%, Gd 16%"}, {"frequency_cm-1": 210, "symmetry": "Au", "relative_intensity": 49, "raman_active": false, "kinetic_energy": "O 63%, Gd 22%, Si 16%"}, {"frequency_cm-1": 216, "symmetry": "Au", "relative_intensity": 10, "raman_active": false, "kinetic_energy": "O 67%, Gd 23%", "motion": "bends Si₃O₁₀ groups"}, {"frequency_cm-1": 222, "symmetry": "Ag", "relative_intensity": null, "raman_active": true, "kinetic_energy": "O 72%, Si 16%"}, {"frequency_cm-1": 225, "symmetry": "Au", "relative_intensity": 2, "raman_active": false, "kinetic_energy": "O 83%"}, {"frequency_cm-1": 230, "symmetry": "Ag", "relative_intensity": null, "raman_active": true, "kinetic_energy": "O 76%", "motion": "stretches Gd–O"}, {"frequency_cm-1": 232, "symmetry": "Ag", "relative_intensity": null, "raman_active": true, "kinetic_energy": "O 81%"}, {"frequency_cm-1": 237, "symmetry": "Ag", "relative_intensity": null, "raman_active": true, "kinetic_energy": "O 78%"}, {"frequency_cm-1": 239, "symmetry": "Au", "relative_intensity": 17, "raman_active": false, "kinetic_energy": "O 84%"}, {"frequency_cm-1": 246, "symmetry": "Au", "relative_intensity": 13, "raman_active": false, "kinetic_energy": "O 83%"}, {"frequency_cm-1": 247, "symmetry": "Ag", "relative_intensity": null, "raman_active": true, "kinetic_energy": "O 69%, Gd 17%", "motion": "stretches Gd–O"}, {"frequency_cm-1": 248, "symmetry": "Au", "relative_intensity": 14, "raman_active": false, "kinetic_energy": "O 74%, Si 18%", "motion": "bends Si₃O₁₀ groups"}, {"frequency_cm-1": 255, "symmetry": "Ag", "relative_intensity": null, "raman_active": true, "kinetic_energy": "O 75%", "motion": "bends Si₃O₁₀ groups"}, {"frequency_cm-1": 263, "symmetry": "Ag", "relative_intensity": null, "raman_active": true, "kinetic_energy": "O 81%", "motion": "stretches Gd–O"}, {"frequency_cm-1": 264, "symmetry": "Au", "relative_intensity": 13, "raman_active": false, "kinetic_energy": "O 82%", "motion": "stretches Gd–O"}, {"frequency_cm-1": 267, "symmetry": "Ag", "relative_intensity": null, "raman_active": true, "kinetic_energy": "O 78%", "motion": "stretches Gd–O"}, {"frequency_cm-1": 275, "symmetry": "Au", "relative_intensity": 12, "raman_active": false, "kinetic_energy": "O 80%", "motion": "stretches Gd–O"}, {"frequency_cm-1": 275, "symmetry": "Ag", "relative_intensity": null, "raman_active": true, "kinetic_energy": "O 79%", "motion": "stretches Gd–O"}, {"frequency_cm-1": 276, "symmetry": "Au", "relative_intensity": 3, "raman_active": false, "kinetic_energy": "O 88%", "motion": "bends Si₃O₁₀ groups"}, {"frequency_cm-1": 279, "symmetry": "Ag", "relative_intensity": null, "raman_active": true, "kinetic_energy": "O 81%, Si 16%", "motion": "stretches Gd–O"}, {"frequency_cm-1": 283, "symmetry": "Au", "relative_intensity": 1, "raman_active": false, "kinetic_energy": "O 81%", "motion": "bends Si₃O₁₀ groups"}, {"frequency_cm-1": 286, "symmetry": "Au", "relative_intensity": 24, "raman_active": false, "kinetic_energy": "O 66%, Si 28%", "motion": "bends Si₃O₁₀ groups"}, {"frequency_cm-1": 290, "symmetry": "Ag", "relative_intensity": null, "raman_active": true, "kinetic_energy": "O 74%, Si 22%", "motion": "stretches Gd–O"}, {"frequency_cm-1": 298, "symmetry": "Ag", "relative_intensity": null, "raman_active": true, "kinetic_energy": "O 82%", "motion": "bends Si₃O₁₀ groups"}, {"frequency_cm-1": 298, "symmetry": "Au", "relative_intensity": 18, "raman_active": false, "kinetic_energy": "O 77%, Si 16%"}, {"frequency_cm-1": 311, "symmetry": "Au", "relative_intensity": 7, "raman_active": false, "kinetic_energy": "O 81%", "motion": "stretches Gd–O"}, {"frequency_cm-1": 323, "symmetry": "Ag", "relative_intensity": null, "raman_active": true, "kinetic_energy": "O 77%, Si 20%", "motion": "stretches Gd–O"}, {"frequency_cm-1": 342, "symmetry": "Au", "relative_intensity": 3, "raman_active": false, "kinetic_energy": "O 87%", "motion": "bends Si₃O₁₀ groups"}, {"frequency_cm-1": 345, "symmetry": "Au", "relative_intensity": 4, "raman_active": false, "kinetic_energy": "O 82%, Si 16%", "motion": "bends Si₃O₁₀ groups"}, {"frequency_cm-1": 347, "symmetry": "Ag", "relative_intensity": null, "raman_active": true, "kinetic_energy": "O 88%", "motion": "bends Si₃O₁₀ groups"}, {"frequency_cm-1": 359, "symmetry": "Ag", "relative_intensity": null, "raman_active": true, "kinetic_energy": "O 83%", "motion": "bends Si₃O₁₀ groups"}, {"frequency_cm-1": 362, "symmetry": "Au", "relative_intensity": 6, "raman_active": false, "kinetic_energy": "O 89%", "motion": "bends Si₃O₁₀ groups"}, {"frequency_cm-1": 367, "symmetry": "Ag", "relative_intensity": null, "raman_active": true, "kinetic_energy": "O 83%, Si 16%", "motion": "bends Si₃O₁₀ groups"}, {"frequency_cm-1": 377, "symmetry": "Ag", "relative_intensity": null, "raman_active": true, "kinetic_energy": "O 79%, Si 19%", "motion": "bends Si₃O₁₀ groups"}, {"frequency_cm-1": 380, "symmetry": "Au", "relative_intensity": 0, "raman_active": false, "kinetic_energy": "O 84%", "motion": "bends Si₃O₁₀ groups"}, {"frequency_cm-1": 388, "symmetry": "Ag", "relative_intensity": null, "raman_active": true, "kinetic_energy": "O 84%", "motion": "bends Si₃O₁₀ groups"}, {"frequency_cm-1": 395, "symmetry": "Au", "relative_intensity": 11, "raman_active": false, "kinetic_energy": "O 79%, Si 20%", "motion": "bends Si₃O₁₀ groups"}, {"frequency_cm-1": 407, "symmetry": "Ag", "relative_intensity": null, "raman_active": true, "kinetic_energy": "O 84%", "motion": "stretches Gd–O"}, {"frequency_cm-1": 411, "symmetry": "Au", "relative_intensity": 17, "raman_active": false, "kinetic_energy": "O 85%", "motion": "stretches Gd–O"}, {"frequency_cm-1": 436, "symmetry": "Ag", "relative_intensity": null, "raman_active": true, "kinetic_energy": "O 75%, Si 23%", "motion": "bends Si₃O₁₀ groups"}, {"frequency_cm-1": 438, "symmetry": "Au", "relative_intensity": 27, "raman_active": false, "kinetic_energy": "O 80%, Si 19%", "motion": "stretches Gd–O"}, {"frequency_cm-1": 441, "symmetry": "Ag", "relative_intensity": null, "raman_active": true, "kinetic_energy": "O 84%", "motion": "stretches Gd–O"}, {"frequency_cm-1": 444, "symmetry": "Au", "relative_intensity": 3, "raman_active": false, "kinetic_energy": "O 80%, Si 19%", "motion": "bends Si₃O₁₀ groups"}, {"frequency_cm-1": 451, "symmetry": "Au", "relative_intensity": 14, "raman_active": false, "kinetic_energy": "O 78%, Si 21%", "motion": "bends Si₃O₁₀ groups"}, {"frequency_cm-1": 458, "symmetry": "Ag", "relative_intensity": null, "raman_active": true, "kinetic_energy": "O 75%, Si 24%", "motion": "bends Si₃O₁₀ groups"}, {"frequency_cm-1": 470, "symmetry": "Au", "relative_intensity": 27, "raman_active": false, "kinetic_energy": "O 85%", "motion": "bends Si₃O₁₀ groups"}, {"frequency_cm-1": 476, "symmetry": "Ag", "relative_intensity": null, "raman_active": true, "kinetic_energy": "O 90%", "motion": "bends Si₃O₁₀ groups"}, {"frequency_cm-1": 481, "symmetry": "Au", "relative_intensity": 44, "raman_active": false, "kinetic_energy": "O 76%, Si 23%", "motion": "bends Si₃O₁₀ groups"}, {"frequency_cm-1": 489, "symmetry": "Ag", "relative_intensity": null, "raman_active": true, "kinetic_energy": "O 85%", "motion": "bends Si₃O₁₀ groups"}, {"frequency_cm-1": 498, "symmetry": "Au", "relative_intensity": 10, "raman_active": false, "kinetic_energy": "O 72%, Si 28%", "motion": "bends Si₃O₁₀ groups"}, {"frequency_cm-1": 506, "symmetry": "Ag", "relative_intensity": null, "raman_active": true, "kinetic_energy": "O 82%, Si 17%", "motion": "bends Si₃O₁₀ groups"}, {"frequency_cm-1": 511, "symmetry": "Au", "relative_intensity": 11, "raman_active": false, "kinetic_energy": "O 81%, Si 18%", "motion": "bends Si₃O₁₀ groups"}, {"frequency_cm-1": 512, "symmetry": "Ag", "relative_intensity": null, "raman_active": true, "kinetic_energy": "O 80%, Si 19%", "motion": "bends SiO₄ groups"}, {"frequency_cm-1": 516, "symmetry": "Au", "relative_intensity": 14, "raman_active": false, "kinetic_energy": "O 77%, Si 22%", "motion": "bends Si₃O₁₀ groups"}, {"frequency_cm-1": 524, "symmetry": "Au", "relative_intensity": 9, "raman_active": false, "kinetic_energy": "O 76%, Si 23%", "motion": "bends Si₃O₁₀ groups"}, {"frequency_cm-1": 525, "symmetry": "Ag", "relative_intensity": null, "raman_active": true, "kinetic_energy": "O 73%, Si 26%", "motion": "bends Si₃O₁₀ groups"}, {"frequency_cm-1": 534, "symmetry": "Ag", "relative_intensity": null, "raman_active": true, "kinetic_energy": "O 74%, Si 25%", "motion": "bends Si₃O₁₀ groups"}, {"frequency_cm-1": 540, "symmetry": "Au", "relative_intensity": 7, "raman_active": false, "kinetic_energy": "O 79%, Si 20%", "motion": "bends Si₃O₁₀ groups"}, {"frequency_cm-1": 543, "symmetry": "Au", "relative_intensity": 12, "raman_active": false, "kinetic_energy": "O 75%, Si 24%", "motion": "bends SiO₄ groups"}, {"frequency_cm-1": 545, "symmetry": "Ag", "relative_intensity": null, "raman_active": true, "kinetic_energy": "O 80%, Si 19%", "motion": "stretches Gd–O"}, {"frequency_cm-1": 555, "symmetry": "Ag", "relative_intensity": null, "raman_active": true, "kinetic_energy": "O 81%, Si 18%", "motion": "stretches Gd–O"}, {"frequency_cm-1": 556, "symmetry": "Au", "relative_intensity": 7, "raman_active": false, "kinetic_energy": "O 79%, Si 20%", "motion": "stretches Gd–O"}, {"frequency_cm-1": 567, "symmetry": "Ag", "relative_intensity": null, "raman_active": true, "kinetic_energy": "O 79%, Si 20%", "motion": "stretches Gd–O"}, {"frequency_cm-1": 576, "symmetry": "Ag", "relative_intensity": null, "raman_active": true, "kinetic_energy": "O 79%, Si 20%", "motion": "bends Si₃O₁₀ groups"}, {"frequency_cm-1": 590, "symmetry": "Au", "relative_intensity": 2, "raman_active": false, "kinetic_energy": "O 84%", "motion": "bends Si₃O₁₀ groups"}, {"frequency_cm-1": 679, "symmetry": "Au", "relative_intensity": 19, "raman_active": false, "kinetic_energy": "Si 55%, O 45%", "motion": "stretches Si–O"}, {"frequency_cm-1": 682, "symmetry": "Ag", "relative_intensity": null, "raman_active": true, "kinetic_energy": "Si 52%, O 48%", "motion": "stretches Si–O"}, {"frequency_cm-1": 706, "symmetry": "Au", "relative_intensity": 35, "raman_active": false, "kinetic_energy": "O 68%, Si 31%", "motion": "stretches Si–O symmetrically"}, {"frequency_cm-1": 716, "symmetry": "Ag", "relative_intensity": null, "raman_active": true, "kinetic_energy": "O 71%, Si 29%", "motion": "stretches Si–O symmetrically"}, {"frequency_cm-1": 828, "symmetry": "Ag", "relative_intensity": null, "raman_active": true, "kinetic_energy": "O 78%, Si 22%", "motion": "stretches Si–O"}, {"frequency_cm-1": 835, "symmetry": "Au", "relative_intensity": 85, "raman_active": false, "kinetic_energy": "O 66%, Si 33%", "motion": "stretches Si–O antisymmetrically"}, {"frequency_cm-1": 840, "symmetry": "Au", "relative_intensity": 100, "raman_active": false, "kinetic_energy": "O 81%, Si 19%", "motion": "stretches Si–O"}, {"frequency_cm-1": 843, "symmetry": "Au", "relative_intensity": 39, "raman_active": false, "kinetic_energy": "O 73%, Si 27%", "motion": "stretches Si–O"}, {"frequency_cm-1": 852, "symmetry": "Ag", "relative_intensity": null, "raman_active": true, "kinetic_energy": "O 67%, Si 33%", "motion": "stretches Si–O antisymmetrically"}, {"frequency_cm-1": 864, "symmetry": "Ag", "relative_intensity": null, "raman_active": true, "kinetic_energy": "O 80%, Si 20%", "motion": "stretches Si–O"}, {"frequency_cm-1": 870, "symmetry": "Au", "relative_intensity": 73, "raman_active": false, "kinetic_energy": "O 71%, Si 28%", "motion": "stretches Si–O"}, {"frequency_cm-1": 878, "symmetry": "Ag", "relative_intensity": null, "raman_active": true, "kinetic_energy": "O 66%, Si 34%", "motion": "stretches Si–O antisymmetrically"}, {"frequency_cm-1": 891, "symmetry": "Ag", "relative_intensity": null, "raman_active": true, "kinetic_energy": "O 90%", "motion": "stretches Si–O"}, {"frequency_cm-1": 892, "symmetry": "Au", "relative_intensity": 41, "raman_active": false, "kinetic_energy": "O 88%", "motion": "stretches Si–O"}, {"frequency_cm-1": 907, "symmetry": "Au", "relative_intensity": 28, "raman_active": false, "kinetic_energy": "O 79%, Si 21%", "motion": "stretches Si–O"}, {"frequency_cm-1": 913, "symmetry": "Ag", "relative_intensity": null, "raman_active": true, "kinetic_energy": "O 74%, Si 26%", "motion": "stretches Si–O"}, {"frequency_cm-1": 927, "symmetry": "Au", "relative_intensity": 42, "raman_active": false, "kinetic_energy": "O 68%, Si 32%", "motion": "stretches Si–O antisymmetrically"}, {"frequency_cm-1": 934, "symmetry": "Ag", "relative_intensity": null, "raman_active": true, "kinetic_energy": "O 68%, Si 32%", "motion": "stretches Si–O antisymmetrically"}, {"frequency_cm-1": 945, "symmetry": "Ag", "relative_intensity": null, "raman_active": true, "kinetic_energy": "O 64%, Si 36%", "motion": "stretches Si–O"}, {"frequency_cm-1": 948, "symmetry": "Au", "relative_intensity": 98, "raman_active": false, "kinetic_energy": "O 63%, Si 37%", "motion": "stretches Si–O"}, {"frequency_cm-1": 954, "symmetry": "Au", "relative_intensity": 17, "raman_active": false, "kinetic_energy": "O 66%, Si 34%", "motion": "stretches Si–O antisymmetrically"}, {"frequency_cm-1": 958, "symmetry": "Ag", "relative_intensity": null, "raman_active": true, "kinetic_energy": "O 77%, Si 23%", "motion": "stretches Si–O antisymmetrically"}, {"frequency_cm-1": 960, "symmetry": "Ag", "relative_intensity": null, "raman_active": true, "kinetic_energy": "O 59%, Si 41%", "motion": "stretches Si–O antisymmetrically"}, {"frequency_cm-1": 963, "symmetry": "Au", "relative_intensity": 63, "raman_active": false, "kinetic_energy": "O 63%, Si 37%", "motion": "stretches Si–O antisymmetrically"}, {"frequency_cm-1": 965, "symmetry": "Ag", "relative_intensity": null, "raman_active": true, "kinetic_energy": "O 56%, Si 43%", "motion": "stretches Si–O antisymmetrically"}, {"frequency_cm-1": 971, "symmetry": "Ag", "relative_intensity": null, "raman_active": true, "kinetic_energy": "O 57%, Si 43%", "motion": "stretches Si–O antisymmetrically"}, {"frequency_cm-1": 980, "symmetry": "Au", "relative_intensity": 83, "raman_active": false, "kinetic_energy": "O 61%, Si 39%", "motion": "stretches Si–O antisymmetrically"}, {"frequency_cm-1": 989, "symmetry": "Au", "relative_intensity": 24, "raman_active": false, "kinetic_energy": "O 61%, Si 39%", "motion": "stretches Si–O"}, {"frequency_cm-1": 1004, "symmetry": "Au", "relative_intensity": 49, "raman_active": false, "kinetic_energy": "O 62%, Si 38%", "motion": "stretches Si–O"}, {"frequency_cm-1": 1005, "symmetry": "Ag", "relative_intensity": null, "raman_active": true, "kinetic_energy": "O 58%, Si 41%", "motion": "stretches Si–O antisymmetrically"}, {"frequency_cm-1": 1018, "symmetry": "Ag", "relative_intensity": null, "raman_active": true, "kinetic_energy": "O 63%, Si 37%", "motion": "stretches Si–O"}, {"frequency_cm-1": 1026, "symmetry": "Au", "relative_intensity": 24, "raman_active": false, "kinetic_energy": "O 60%, Si 40%", "motion": "stretches Si–O antisymmetrically"}]}, "ground_state": {"method": "r²SCAN", "program": "dft", "energy_above_hull_meV_per_atom": 0, "magnetic_order": "ferrimagnetic", "kind_of_order_is_decided_in_this_method": false}, "notes_on_the_results": {"notes": ["The second strongest line, at 948 cm⁻¹, is 98% as strong as the strongest, so a small error could make them change places.", "The Born charges, as means over directions and each element's atoms, are 3.94 for Gd, 3.32 for Si and −2.08 for O. A line's dipole needn't follow from the mean Born charges, since their principal values run from −3.00 to −1.19 for O.", "The remaining notes are on the crystal's structure and ground state.", "The magnetic order is undecided, since the lowest states are too close to rank with confidence. Its opposed Gd moments are equal, as in an antiferromagnet, and it counts as ferrimagnetic only because no symmetry relates their sites."]}, "run_times": {"this_property": ["r²SCAN finite-difference Γ-point phonons with their ground state (44 atoms, 18 k-points, spin-polarised): 52 min on 16 vCPUs (AMD EPYC).", "r²SCAN single point with Berry-phase polarisation, 111 runs (44 atoms, 32 k-points, spin-polarised): 8.7 to 80 min each on 4 vCPUs, summing to 40 h.", "r²SCAN single point with Berry-phase polarisation, 15 runs (44 atoms, 32 k-points, spin-polarised): 3.2 to 8.6 min each on 16 vCPUs, summing to 73 min.", "r²SCAN single point with Berry-phase polarisation, 7 runs (44 atoms, 32 k-points, spin-polarised): 25 to 28 s each on one H100 GPU, summing to 3.1 min.", "HSE06 single point (44 atoms, 9 k-points, spin-polarised): 56 s on 16 vCPUs (AMD EPYC).", "HSE06 DFPT permittivity and Born charges with their ground state (44 atoms, 9 k-points, spin-polarised): 21 min on 32 vCPUs (Intel Xeon).", "Together these used 204 vCPU-hours and 3.1 min of an H100."]}}